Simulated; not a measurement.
{"formula": "NaBaHgAs", "space_group": "F-43m", "property": "refractive index and optical absorption", "method": {"name": "r²SCAN+rVV10 by independent particles, moved to HSE06's gap, without excitons, local fields, phonons or spin–orbit coupling", "program": "dft", "known_error": "In our tests on 54 crystals with direct gaps over 1.2 eV, it missed the refractive index measured below the gap by 3% on average, while Abbe numbers were about a quarter too high, and absorption near the edge was often only half the measured."}, "notes": ["If p, d or f levels of Hg form a band edge, spin–orbit coupling mixes them, which can brighten a weak or forbidden transition, though not one that parity forbids.", "The onsets share the error of HSE06's gap. In our tests on 150 semiconductors to which it gave 1 to 4 eV, HSE06 missed the measured gap by 0.3 eV on average, and was up to about 1 eV too narrow in ionic ones.", "The remaining notes are on the crystal's structure and ground state.", "Without spin–orbit coupling, a narrow gap in r²SCAN+rVV10 of a compound of Sb, Te, Hg or Tl can be too wide as well as too narrow."], "caution": "Some of these results are doubtful; see the notes after them.", "values": {"refractive_index_at_long_wavelengths": 4.02, "electronic_permittivity": 16.2, "refractive_index_at_589_nm": 4.17, "abbe_number": null, "onset_of_direct_absorption_at_1_per_μm_eV": 1.39, "onset_above_band_gap_eV": 0.28, "onset_of_direct_absorption_at_10_per_μm_eV": 1.43, "direct_absorption_at_589_nm_per_μm": 46, "efficiency_of_an_ideal_solar_cell_0.5_μm_thick_by_direct_absorption_percent": 25.0}, "structure": {"cell": {"a": 7.703}, "sites": [["Na", "4a", 0, 0, 0], ["Ba", "4b", 0.5, 0.5, 0.5], ["Hg", "4c", 0.25, 0.25, 0.25], ["As", "4d", 0.75, 0.75, 0.75]], "relaxed_in": "r²SCAN+rVV10", "starting_structure": "a calculated one from the Alexandria database"}, "ground_state": {"method": "r²SCAN+rVV10", "program": "dft", "energy_above_hull_meV_per_atom": 67, "magnetic_order": "none"}, "notes_on_the_results": {"notes": ["Every transition is moved up by 0.08 eV, which makes the least direct gap 1.35 eV, as in HSE06. The band gap in HSE06 is 1.11 eV, and without phonons nothing is absorbed between the two.", "The transition across r²SCAN+rVV10's least direct gap, at L, is weak: its Kane energy 2|p|²/m is 0.07 eV, as a mean over polarisations. The first transition at that point whose mean Kane energy is 1 eV or more lies 0.63 eV higher. But absorption is strong just above that gap, so the transition across the least direct gap doesn't describe the edge.", "Up to 8 eV, the mean ε₂, smoothed by 0.1 eV, has 5 peaks, of which the lowest in energy and the most prominent are 33 at 1.6 eV, 27 at 2.3 eV, 5.0 at 5.1 eV and 4.4 at 6.7 eV.", "Light of 589 nm lies above the direct gap, so the index there is the real part of a complex one, which we haven't tested and which can change fast with the wavelength. The index doesn't rise from 656 nm to 486, where it is 3.97 and 2.93, so it has no Abbe number.", "Sunlight (AM1.5G) offers 44.1 mA/cm² above the band gap of 1.11 eV, of which a film 500 nm thick on a mirror, with no reflection at its front, absorbs 33.6 by direct transitions. With only the radiative loss of a perfect absorber with that gap, a film's efficiency would be 25.0%.", "Spin–orbit coupling, which is left out, narrows the least direct gap by 0.14 eV, and may move the onsets by as much."]}, "run_times": {"this_property": ["HSE06 single point with band energies (4 atoms, 5×5×5 k-mesh, bands at 3 k-points): 18 s on 16 vCPUs (Intel Xeon).", "r²SCAN+rVV10 single point with independent-particle optics (4 atoms, 5×5×5 k-mesh, 53 bands, k·p interpolation between the k-points): 16 s on 4 vCPUs (Intel Xeon).", "r²SCAN+rVV10 single point with independent-particle optics (4 atoms, 5×5×5 k-mesh, 1 k-point for the optics, 13 empty bands): 10 s on 4 vCPUs (Intel Xeon).", "Together these used 6.5 vCPU-minutes."]}}